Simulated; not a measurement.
{"material": "amorphous SiO₂/largely crystalline HfO₂ with an oxide layer of Ga, at 10.9×10¹⁴ cations/cm²", "family": "thinner and thicker dipole layers between amorphous silica and largely crystalline hafnia", "design": {"dopant": "Ga", "codopant": null, "share": 50, "cations": 12}, "added_cations_1e14_per_cm2": {"Ga": 10.88}, "method": "Learned potentials made this structure. NEP89 quenched the two films, and PET-MAD relaxed them, and then, with every mass set to 25 u, melted the middle of the stack at 5000 K, held it at 3200 K for 4.5 ps, cooled it to 1400 K in 9 ps and then to 100 K, and relaxed it. r²SCAN at 500 eV (PAW, Γ point, dipole correction) then relaxed it for up to 12 steps, towards 0.12 eV/Å. Atoms tagged 0 stayed where the potentials put them, and those tagged 2 moved as one body. The undoped stacks' and crystalline oxides' values were calculated beforehand in the DFT code, with the same PAW files. A threshold shift is the vacuum step of a blank, which is the same stack with a layer of HfO₂, less this stack's. The blank's layer has as many cations as this one. What HSE06 adds to the blank is taken from a blank with eight. No cell was tested for whether bonds still join the silica to the hafnia.", "check_against_measurements": "At this dose the method failed its check. With La, Al and Y, mean shifts from the blank were 0.37 V off, where predicting no shift gives 0.29, though the three came out in the measured order. From the stack with no layer, which wasn't the check's zero, they were 0.20 V off. The measured values were interpolated or scaled from other doses, and the other elements and quantities are unchecked at this one. No measured shift was compared for Ga.", "limits": "There is no silicon channel, gate metal or fixed charge, and the layer was put at the interface by hand. The potentials have no explicit long-range electrostatics. PET-MAD's energies favour large dipoles more than r²SCAN's do, so it probably exaggerates differences between layers. The slab's free faces can set its gap. The melt's height is fixed by an assumed volume for each oxide, which the added thickness mostly repeats.", "note": "This is one small glass. Its step scatters from glass to glass by 0.6 to 1.2 V, depending on the layer, so only the mean of many is a prediction. A state's shares are as the DFT code divides it among the atoms, and another division would give other shares.", "zero_of_the_shifts": "The blank only adds HfO₂ to HfO₂, which should shift nothing, yet its vacuum step lies 0.41 ± 0.05 V from that of the stack with no layer, for an unknown cause. So the zero of these shifts is unsure by about that much, and those from the blank were mostly more negative than the measured ones.", "threshold_shift_of_all_cells_V": {"mean": 0.132, "standard_error": 0.076, "cells": 128, "mean_from_the_stack_with_no_layer": 0.542}, "r2SCAN": {"vacuum_step_hafnia_less_silica_eV": -0.766, "slab_gap_eV": 3.336, "highest_filled_state_shares": {"O": 0.95, "Si": 0.0, "Hf": 0.05, "Ga": 0.0}, "lowest_empty_state_shares": {"O": 0.6, "Si": 0.05, "Hf": 0.06, "Ga": 0.29}, "threshold_shift_V": -1.117, "largest_force_left_eV_per_angstrom": 0.111, "dopants": {"Ga": {"effective_coordination_number": 4.17, "oxygen_bond_angstrom": 1.873, "share_of_its_oxygens_on_Si": 0.31, "share_of_its_oxygens_on_Hf": 0.64}}, "Si_O_Si_bridges": 43, "oxygens_on_one_Si": 10, "O_O_bonds": 0}, "structure_from_the_learned_potentials": {"cell_angstrom": [10.5, 10.5, 30.0], "elements": "O O O Si O O O Si Si Si O O O O Si O O O O O O O O O O Si Si O O O Si Si O Si O O Si O O O Si Si Si O Si O O Si O O O O O O O O Si O Si O O Si Si O Si O Si Si O Si O O O Hf O O Hf O O Hf O O O Hf O O Hf Hf Hf O O Hf Hf O O O Hf Hf O O O O O O O Hf O Hf Hf Hf O O O O O O O Hf O O Hf O O Hf O Hf O O O Hf Hf O Hf O O O O O O O O Hf Hf O Ga Ga Ga Ga Ga Ga Ga O O O O Ga Ga O O O O O O O Ga O O O O O O O Ga Ga", "tags": "100111011010110110000010100110101110001000001010011100100010110000110111221221111112122221112211212222122111121212221111221121111111212112222121111111111111111111111111111111", "positions_angstrom": [[6.552, 9.303, 12.69], [8.244, 7.063, 5.319], [1.873, 1.411, 7.138], [0.658, 2.994, 12.041], [2.337, 6.317, 10.326], [2.901, 8.284, 12.262], [1.326, 9.439, 7.407], [2.453, 5.096, 11.333], [9.8, 2.587, 9.729], [7.905, 9.722, 8.614], [5.647, 3.298, 10.479], [9.821, 8.393, 6.597], [5.611, 4.176, 13.162], [1.002, 4.576, 11.859], [4.308, 3.884, 6.527], [7.096, 2.152, 12.455], [9.034, 0.235, 12.756], [9.495, 9.501, 8.944], [7.973, 9.884, 5.404], [5.726, 4.216, 5.804], [7.394, 2.097, 5.671], [3.8, 10.243, 7.632], [5.615, 1.16, 16.141], [7.485, 3.846, 7.72], [7.565, 5.936, 9.528], [7.238, 3.66, 6.108], [0.405, 1.994, 6.887], [0.701, 2.382, 10.564], [3.157, 5.742, 12.681], [1.698, 5.361, 7.874], [3.154, 1.378, 13.028], [2.68, 9.256, 8.255], [3.226, 3.924, 10.584], [3.1, 9.51, 11.241], [8.694, 1.66, 10.465], [7.784, 0.582, 7.734], [1.443, 4.853, 6.344], [3.001, 4.612, 5.833], [0.853, 7.04, 13.355], [8.394, 4.509, 5.329], [8.338, 4.94, 8.578], [3.43, 1.327, 7.528], [1.965, 6.646, 8.813], [0.536, 7.417, 8.87], [6.096, 8.943, 11.131], [4.382, 4.26, 8.131], [9.339, 4.125, 9.61], [0.031, 8.687, 8.0], [7.431, 8.528, 7.576], [2.326, 9.531, 9.829], [9.709, 2.674, 12.648], [2.541, 0.264, 12.079], [0.649, 3.451, 6.251], [0.347, 5.81, 5.54], [7.085, 9.634, 10.015], [4.195, 2.248, 6.44], [9.213, 5.822, 5.855], [9.158, 5.789, 7.482], [2.413, 7.171, 13.308], [9.852, 1.128, 6.007], [4.938, 9.104, 15.294], [8.582, 1.608, 12.092], [8.248, 0.815, 6.18], [3.086, 7.684, 8.194], [8.273, 8.459, 6.16], [10.147, 2.132, 8.283], [4.526, 0.129, 15.643], [4.32, 3.356, 9.506], [3.798, 1.894, 9.0], [5.731, 2.937, 12.089], [3.174, 7.153, 14.728], [4.661, 9.632, 10.89], [9.153, 1.107, 22.405], [5.229, 9.944, 23.106], [4.898, 2.879, 20.669], [3.955, 2.801, 24.304], [5.428, 6.265, 22.793], [8.308, 5.18, 12.47], [9.508, 7.955, 21.936], [3.078, 4.081, 20.415], [8.459, 1.466, 16.886], [9.586, 3.652, 18.217], [1.517, 8.402, 17.99], [2.848, 7.827, 24.05], [5.902, 6.457, 14.099], [1.061, 4.477, 22.61], [5.322, 2.731, 22.763], [7.782, 1.065, 23.942], [0.391, 6.474, 22.593], [9.99, 9.302, 16.24], [2.865, 2.394, 17.509], [3.026, 4.413, 17.081], [2.608, 4.48, 23.913], [3.409, 9.782, 24.498], [8.946, 3.942, 22.178], [10.152, 5.84, 20.578], [10.49, 2.676, 22.87], [0.88, 2.694, 18.735], [6.028, 8.213, 23.595], [6.877, 6.052, 24.291], [3.815, 4.384, 22.268], [6.343, 4.45, 22.386], [4.144, 4.564, 18.82], [8.742, 9.586, 23.904], [1.154, 8.422, 23.14], [0.779, 6.623, 18.863], [0.807, 1.384, 15.344], [4.234, 0.795, 20.236], [8.977, 3.951, 20.139], [8.004, 7.686, 23.465], [4.37, 7.796, 18.294], [9.151, 2.734, 24.423], [5.562, 0.849, 18.824], [1.478, 2.81, 24.476], [1.579, 6.236, 24.354], [1.132, 0.818, 22.935], [0.725, 0.736, 17.928], [6.001, 4.449, 19.771], [0.03, 2.691, 20.56], [7.511, 4.275, 15.538], [10.24, 9.915, 22.342], [3.882, 7.854, 22.392], [5.092, 9.583, 20.985], [6.732, 1.927, 17.714], [6.166, 0.122, 24.681], [3.182, 7.931, 16.819], [7.236, 7.1, 21.723], [0.025, 10.006, 20.444], [7.115, 6.952, 17.051], [3.946, 7.951, 20.253], [9.563, 4.547, 16.221], [4.977, 6.139, 20.681], [7.915, 4.378, 23.789], [0.957, 3.704, 16.661], [6.446, 1.003, 22.377], [2.897, 9.865, 19.762], [8.93, 6.3, 14.986], [6.676, 2.817, 24.272], [9.307, 6.11, 23.801], [3.832, 1.005, 22.428], [4.034, 6.093, 24.312], [8.888, 7.69, 16.573], [2.708, 1.201, 24.074], [2.512, 2.223, 20.09], [9.803, 6.111, 13.353], [6.402, 5.364, 16.679], [8.576, 7.064, 20.362], [2.102, 1.023, 16.617], [1.17, 9.8, 19.13], [1.328, 3.23, 14.854], [7.176, 5.065, 13.902], [2.227, 6.227, 17.244], [4.648, 5.419, 16.185], [6.091, 7.35, 11.139], [8.945, 7.589, 12.196], [4.274, 5.339, 14.32], [9.88, 0.546, 16.371], [10.471, 4.391, 14.396], [7.889, 8.7, 14.838], [3.547, 0.874, 14.512], [7.376, 2.849, 19.751], [10.147, 6.15, 17.134], [1.602, 4.572, 19.063], [1.862, 2.453, 13.064], [6.197, 8.248, 14.332], [3.279, 10.144, 16.662], [7.688, 5.512, 19.664], [4.447, 2.005, 12.361], [6.288, 3.896, 17.787], [3.021, 4.018, 14.984], [9.416, 7.764, 18.851], [2.124, 6.998, 20.4], [8.446, 9.098, 13.109], [7.719, 6.505, 11.216]]}, "structure_after_r2SCAN": {"cell_angstrom": [10.5, 10.5, 30.0], "elements": "O O O Si O O O Si Si Si O O O O Si O O O O O O O O O O Si Si O O O Si Si O Si O O Si O O O Si Si Si O Si O O Si O O O O O O O O Si O Si O O Si Si O Si O Si Si O Si O O O Hf O O Hf O O Hf O O O Hf O O Hf Hf Hf O O Hf Hf O O O Hf Hf O O O O O O O Hf O Hf Hf Hf O O O O O O O Hf O O Hf O O Hf O Hf O O O Hf Hf O Hf O O O O O O O O Hf Hf O Ga Ga Ga Ga Ga Ga Ga O O O O Ga Ga O O O O O O O Ga O O O O O O O Ga Ga", "tags": "100111011010110110000010100110101110001000001010011100100010110000110111221221111112122221112211212222122111121212221111221121111111212112222121111111111111111111111111111111", "positions_angstrom": [[6.434, 9.413, 12.659], [8.244, 7.063, 5.319], [1.873, 1.411, 7.138], [0.627, 3.088, 12.015], [2.37, 6.362, 10.314], [2.898, 8.412, 12.214], [1.326, 9.439, 7.407], [2.446, 5.152, 11.328], [9.791, 2.605, 9.722], [7.905, 9.722, 8.614], [5.633, 3.363, 10.463], [9.821, 8.393, 6.597], [5.55, 4.319, 13.126], [0.976, 4.66, 11.804], [4.308, 3.884, 6.527], [7.066, 2.29, 12.461], [8.959, 0.363, 12.781], [9.495, 9.501, 8.944], [7.973, 9.884, 5.404], [5.726, 4.216, 5.804], [7.394, 2.097, 5.671], [3.8, 10.243, 7.632], [5.53, 1.399, 16.145], [7.485, 3.846, 7.72], [7.561, 5.948, 9.521], [7.238, 3.66, 6.108], [0.405, 1.994, 6.887], [0.682, 2.414, 10.567], [3.108, 5.863, 12.662], [1.698, 5.361, 7.874], [3.108, 1.522, 13.002], [2.68, 9.256, 8.255], [3.202, 3.959, 10.582], [3.08, 9.638, 11.201], [8.66, 1.722, 10.466], [7.784, 0.582, 7.734], [1.443, 4.853, 6.344], [3.001, 4.612, 5.833], [0.788, 7.173, 13.182], [8.394, 4.509, 5.329], [8.338, 4.94, 8.578], [3.43, 1.327, 7.528], [1.965, 6.646, 8.813], [0.536, 7.417, 8.87], [6.037, 9.027, 11.097], [4.382, 4.26, 8.131], [9.358, 4.148, 9.592], [0.031, 8.687, 8.0], [7.431, 8.528, 7.576], [2.287, 9.589, 9.804], [9.675, 2.797, 12.62], [2.53, 0.401, 12.034], [0.649, 3.451, 6.251], [0.347, 5.81, 5.54], [7.083, 9.674, 10.006], [4.195, 2.248, 6.44], [9.213, 5.822, 5.855], [9.158, 5.789, 7.482], [2.346, 7.316, 13.239], [9.852, 1.128, 6.007], [4.805, 9.319, 15.327], [8.54, 1.729, 12.095], [8.248, 0.815, 6.18], [3.086, 7.684, 8.194], [8.273, 8.459, 6.16], [10.147, 2.132, 8.283], [4.434, 0.37, 15.662], [4.298, 3.37, 9.511], [3.798, 1.894, 9.0], [5.7, 3.062, 12.087], [3.052, 7.353, 14.68], [4.63, 9.75, 10.802], [8.973, 1.534, 22.372], [5.05, 10.371, 23.073], [4.715, 3.307, 20.641], [3.776, 3.228, 24.27], [5.249, 6.692, 22.76], [8.234, 5.335, 12.471], [9.329, 8.377, 21.894], [2.894, 4.589, 20.388], [8.346, 1.753, 16.901], [9.431, 3.984, 18.185], [1.382, 8.735, 17.972], [2.669, 8.254, 24.017], [5.794, 6.646, 14.056], [0.881, 4.904, 22.577], [5.143, 3.158, 22.73], [7.603, 1.492, 23.908], [0.212, 6.901, 22.56], [9.855, 9.597, 16.195], [2.751, 2.715, 17.565], [2.886, 4.734, 17.063], [2.429, 4.907, 23.88], [3.23, 10.209, 24.465], [8.765, 4.374, 22.14], [9.979, 6.248, 20.538], [10.311, 3.103, 22.837], [0.734, 3.028, 18.761], [5.849, 8.64, 23.562], [6.698, 6.479, 24.258], [3.636, 4.812, 22.235], [6.164, 4.877, 22.353], [3.976, 4.978, 18.778], [8.563, 10.013, 23.871], [0.975, 8.849, 23.107], [0.63, 6.975, 18.828], [0.73, 1.656, 15.348], [4.036, 1.23, 20.21], [8.814, 4.342, 20.102], [7.824, 8.113, 23.432], [4.223, 8.152, 18.267], [8.972, 3.162, 24.39], [5.393, 1.242, 18.825], [1.298, 3.237, 24.442], [1.4, 6.663, 24.321], [0.953, 1.246, 22.902], [0.587, 1.071, 17.914], [5.827, 4.829, 19.733], [-0.15, 3.082, 20.556], [7.421, 4.547, 15.528], [10.061, 10.342, 22.309], [3.703, 8.282, 22.359], [4.905, 10.006, 20.95], [6.619, 2.25, 17.726], [5.987, 0.549, 24.648], [3.061, 8.242, 16.785], [7.057, 7.526, 21.68], [-0.138, 10.408, 20.412], [6.949, 7.262, 16.942], [3.793, 8.364, 20.225], [9.469, 4.838, 16.212], [4.795, 6.534, 20.645], [7.735, 4.805, 23.756], [0.846, 4.002, 16.632], [6.266, 1.43, 22.344], [2.722, 10.268, 19.729], [8.889, 6.577, 14.975], [6.497, 3.244, 24.238], [9.128, 6.538, 23.768], [3.653, 1.432, 22.394], [3.854, 6.52, 24.279], [8.754, 7.989, 16.56], [2.529, 1.628, 24.041], [2.336, 2.695, 20.116], [9.722, 6.281, 13.346], [6.288, 5.643, 16.635], [8.397, 7.458, 20.323], [2.01, 1.346, 16.66], [0.997, 10.128, 19.106], [1.223, 3.466, 14.836], [7.063, 5.252, 13.863], [2.092, 6.556, 17.197], [4.525, 5.679, 16.157], [6.027, 7.435, 11.076], [8.837, 7.748, 12.171], [4.17, 5.544, 14.312], [9.773, 0.841, 16.369], [10.355, 4.608, 14.36], [7.744, 8.931, 14.83], [3.476, 1.058, 14.492], [7.216, 3.24, 19.742], [10.004, 6.447, 17.145], [1.408, 4.938, 19.012], [1.826, 2.593, 13.05], [6.061, 8.432, 14.365], [3.169, 10.448, 16.68], [7.513, 5.901, 19.626], [4.419, 2.125, 12.349], [6.111, 4.201, 17.756], [2.911, 4.241, 14.97], [9.249, 8.138, 18.795], [2.009, 7.291, 20.371], [8.325, 9.239, 13.101], [7.664, 6.617, 11.179]]}, "run_times": ["melt and quench of 2 cells with the learned potential PET-MAD, 64 runs (174 atoms): 2,351 to 6,699 s each on 4 vCPUs (AMD EPYC, Intel Xeon).", "r²SCAN relaxation, 128 runs (174 atoms): 99 to 1,350 s each on 16 vCPUs (AMD EPYC, Intel Xeon).", "HSE06 single point, 4 runs (174 atoms): 418 to 975 s each on 16 vCPUs (AMD EPYC, Intel Xeon)."]}